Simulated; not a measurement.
{"formula": "CdF2", "space_group": "Fm-3m", "property": "sound speeds, the Debye temperature, and rough estimates of the thermal conductivity", "method": {"name": "Christoffel's equation for sound, starting from the crystal as relaxed in BLYP", "program": "dft", "run_in": "BLYP", "by_quantity": ["Debye temperature, longitudinal speed of sound, transverse speed of sound: BLYP, from the elastic constants"], "in_general": "The elastic constants, from strained cells in the ground state's own method, give the speeds and the Debye temperature. Cahill's model gives the conductivity of a glass, and Slack's formula a rough one for the crystal, with no scattering calculated and the anharmonicity guessed from Poisson's ratio. In our test on 51 measured crystals, with r²SCAN's elastic constants, Slack's was typically off by a factor of 2.6, either way. The ground state's own program gives the stresses. Our own scripts fit the elastic constants to them, and apply the published formulas."}, "structure": {"cell": {"a": 5.533}, "sites": [["Cd", "4a", 0, 0, 0], ["F", "8c", 0.25, 0.25, 0.25]], "relaxed_in": "BLYP", "starting_structure": "a measured one from the Crystallography Open Database"}, "values": {"longitudinal_sound_speed_of_a_polycrystal_in_km/s": 4.55, "shear_sound_speed_of_a_polycrystal_in_km/s": 2.06, "Debye_mean_of_the_sound_speeds_in_km/s": 2.24, "highest_sound_speed_in_any_direction_in_km/s": 5.17, "lowest_sound_speed_in_any_direction_in_km/s": 1.58, "acoustic_impedance_of_a_polycrystal_in_MRayl": 26.8, "Debye_temperature_from_the_elastic_constants_in_K": 275, "least_lattice_thermal_conductivity_at_300_K_by_Cahill's_model_in_W/(m_K)": 0.76, "lattice_thermal_conductivity_at_300_K_by_Slack's_formula_in_W/(m_K)": 2.2}, "notes_on_the_results": {"notes": ["Sound, from the elastic constants by the DFT code's BLYP: in a polycrystal 4.55 km/s lengthwise and 2.06 in shear, from a bulk modulus of 88.9 GPa, a shear modulus of 25.0 GPa and a density of 5.90 g/cm³. Its acoustic impedance is 26.8 MRayl.", "The three waves' speeds in km/s are 5.17, 1.58 and 1.58 along a. Over all directions they range from 1.58 to 5.17.", "Debye temperature: 275 K, from a mean speed of 2.24 km/s, which is over the single crystal's directions and weights the slowest waves most.", "Cahill's model gives 0.76 W/(m K) at 300 K for the conductivity that its lattice would have as a glass, which is roughly the least that it could have.", "Slack's formula gives 2.2 W/(m K) at 300 K, for 3 atoms in the primitive cell and a Grüneisen parameter of 2.32, which is only guessed from Poisson's ratio, 0.37. No scattering of phonons was calculated."]}, "run_times": {"this_calculation": ["BLYP relaxation in a fixed cell for the elastic constants, 2 runs (3 atoms, 432 k-points, 3 steps): 3 s each on 4 vCPUs (Intel Xeon)."]}}